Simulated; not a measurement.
{"formula": "SbO2F", "space_group": "Cc", "property": "point defect", "of": {"defect": "Cl on O's site", "site": ["O", "4a", 0.0665, 0.0781, 0.7489]}, "method": {"name": "HSE06 supercell at one k-point, with the atoms held where r²SCAN left them after a search in PBEsol, and corrected for its size", "program": "VASP 6.6.1, with our DFT code for the band gap and the permittivities, and pydefect 0.10.1 for the correction"}, "notes": ["Charges from +1 to −1 were calculated, in a supercell of 64 atoms whose images lie 10.1 Å apart. There, at one mean-value k-point, away from Γ, VASP relaxed twelve defect structures with PBEsol, and then, with r²SCAN, the best at each charge that the defect held. A relaxation stops, often at its first step in the second functional, once it is predicted to gain under 4 meV more in the first or 8 meV in the second, and that gain is counted. One that runs out of steps may have up to 50 meV left. The size correction (after Kumagai and Oba) uses a static permittivity of 8.8 to 14.1 by axis. Of two sites it is on the one that is lowest at a charge of +1, by 0.15 eV in PBEsol. Its other charges were started only there, and on another site its levels may differ.", "Only the nearest neighbours are listed, so longer bonds may be left out.", "The remaining notes are on the crystal's structure and ground state.", "The gap in r²SCAN is typically 20 to 30% too narrow, by our tests."], "caution": "Some of these results are doubtful; see the notes after them.", "values": {"host_band_gap_eV": 3.23, "stable_charges": [1, 0], "further_charges_may_be_stable": true, "transition_levels": [{"charges": "+1/0", "above_valence_band_eV": 3.18, "below_conduction_band_eV": 0.05, "kind": "shallow donor"}]}, "structure": {"cell": {"a": 8.618, "b": 5.17, "c": 5.468, "beta": 124.58}, "sites": [["Sb", "4a", 0, 0.2185, 0], ["O", "4a", 0.0665, 0.0781, 0.7489], ["O", "4a", 0.2403, 0.3804, 0.2622], ["F", "4a", 0.4315, 0.0559, 0.7495]], "relaxed_in": "r²SCAN", "starting_structure": "a calculated one from the Materials Project"}, "ground_state": {"method": "r²SCAN", "program": "our DFT code", "energy_above_hull_meV_per_atom": 24, "magnetic_order": "none"}, "notes_on_the_results": {"notes": ["VASP then ran HSE06 on two of the defect's structures and on the perfect cell, with the atoms held. Those are the states that were stable in r²SCAN or might become so, and the hybrid hasn't tested any other charge. The valence-band top is the perfect cell's highest level, moved by r²SCAN's step from its k-point to the true top, and the gap of 3.2 eV is HSE06's by our DFT code. These values leave out spin–orbit coupling, which hardly changes the ground state's gap.", "As the Fermi level rises through the gap, the defect's charge goes from +1 to 0. (+1/0) is shallow: no deeper state of its electron was found, and a hydrogen-like model with a calculated band mass of 0.48 free-electron masses binds it by roughly 0.05 eV. No negative state was found to be stable in the gap (but no starting structure put a second electron into the first one's distortion).", "Counting from the valence-band top, the study from r²SCAN's energies, in the same gap, has (+1/0) at 2.98 eV. That study's energy at a charge of 0 isn't plain r²SCAN's, whose self-interaction tends to spread a carrier. The trapped electron's energy is taken from its orbital, as calculated in the same structure without that carrier. Not all of that study's levels are settled.", "At a charge of +1, it has 2 Sb at 2.38 Å, 4 F at 2.76 to 2.86 Å and 3 O at 2.77 to 2.88 Å, where O had 2 Sb at 1.91 Å, 3 F at 2.73 to 2.96 Å and 2 O at 2.79 to 2.85 Å, and lies 0.5 Å off the site.", "At a charge of −1 the extra electrons spread widely from each of the search's usual starting structures that settled in PBEsol, whose conduction band lies too low. So four distorted starting structures were relaxed again at a k-point where that band lies 0.60 eV higher. The lowest structure that kept those electrons localised was relaxed in r²SCAN at the usual k-point, and kept them there too.", "A shallow level's depth isn't the hybrid's own, since the model takes its mass and permittivity from the study in r²SCAN. HSE06 often makes so wide a gap too narrow, by a few tenths of an eV or, in the widest, by over 2 eV, so levels may lie further from one edge or both than is given, and one just inside the true gap may be missed.", "The remaining notes are on the crystal's structure and ground state.", "The crystal lies 24 meV per atom above another structure of this formula, one from our own calculations in space group P2_1/c, whose strongest bonds, judged by their lengths, form layers."], "on_the_method": {"known_error": "Twenty donors' levels were 0.13 eV from measured ones on average, but the eight deeper than 0.1 eV were 0.3 off and the worst 1.2."}}, "run_times": {"this_property": ["Our DFT code, r²SCAN single point (8 atoms, 100 k-points): 8 s on 4 vCPUs (Intel Xeon 6975P-C).", "Our DFT code, HSE06 single point with band energies (8 atoms, 100 k-points, bands at 2 k-points): 24 s on 16 vCPUs (Intel Xeon).", "Our DFT code, r²SCAN single point with band energies (8 atoms, 196 k-points, bands at 4 k-points): 11 s on 4 vCPUs (Intel Xeon).", "Our DFT code, r²SCAN DFPT Γ-point phonons, permittivity and Born charges with their ground state (8 atoms, 144 k-points, further k-points of its own for the field's response): 36 s on 16 vCPUs (Intel Xeon).", "pydefect, finite-size charge corrections, 16 runs: 2 to 3 s each on 4 vCPUs, summing to 43 s.", "Its runs, timed or not, include those on the perfect crystal, and the semilocal search for the defect's structures."]}}